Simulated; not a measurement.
{"formula": "Sc8ZrN6", "space_group": "R-3", "property": "electric field gradients and quadrupole couplings", "method": {"name": "r²SCAN", "program": "dft", "known_error": "In our tests on 74 crystals, 83 quadrupole couplings of various elements lay typically 10% from the measured ones, and within 25% four times in five, though small ones can be far off."}, "notes": ["The gradients are for atoms at rest. Vzz is the tensor's principal value of largest size. A coupling is the size of eQVzz/h, for the isotope's tabulated quadrupole moment Q (Stone, IAEA, INDC(NDS)-0833, 2021). A site's number counts its element's sites in the structure's order."], "caution": "Some of these results are doubtful; see the notes after them.", "structure": {"cell": {"a": 5.575, "c": 23.778}, "sites": [["Sc", "6c", 0, 0, 0.3334], ["Sc", "18f", 0.0003, 0.3359, 0.8953], ["Zr", "3a", 0, 0, 0], ["N", "18f", 0.0001, 0.3338, 0.0566]], "relaxed_in": "r²SCAN", "starting_structure": "a calculated one from the Alexandria database"}, "values": {"sites": {"Sc1": {"Vzz_1e21_V_per_m2": -0.2, "asymmetry": 0.0, "Vzz_axis": "along c", "isotope": "45Sc", "quadrupole_coupling_size_MHz": 1.07, "highest_NQR_line_MHz": 0.229}, "Sc2": {"Vzz_1e21_V_per_m2": 0.21, "asymmetry": 0.41, "Vzz_axis": "at 74° to its shortest bond (to N)", "isotope": "45Sc", "quadrupole_coupling_size_MHz": 1.14, "highest_NQR_line_MHz": 0.241}, "Zr": {"Vzz_1e21_V_per_m2": null}, "N": {"Vzz_1e21_V_per_m2": 0.59, "asymmetry": 0.38, "isotope": "14N", "quadrupole_coupling_size_MHz": 0.29, "highest_NQR_line_MHz": 0.245}}}, "ground_state": {"method": "r²SCAN", "program": "dft", "energy_above_hull_meV_per_atom": 30, "magnetic_order": "none"}, "notes_on_the_results": {"notes": ["In 10²¹ V/m², Vzz comes out as −0.06 (asymmetry 0.00) at Zr. That isn't given as a value, since it changes much with the k-points.", "At N, a coarser mesh of k-points may change the gradient by up to a quarter, or by 0.04 × 10²¹ V/m² where it is small."]}, "run_times": {"this_property": ["r²SCAN single point with electric field gradients, 2 runs (15 atoms): 8 s (500 k-points) and 18 s (1,296 k-points) on 16 vCPUs (AMD EPYC)."]}}